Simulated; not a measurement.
{"formula": "CaMg5Se6", "space_group": "C2/m", "property": "phonon spectrum", "method": {"name": "harmonic phonons by finite displacements in r²SCAN", "program": "The DFT code for the forces and phonopy 4.13 for the interpolation, with our own scripts for the force constants and sums", "known_error": "In our tests of r²SCAN on insulators without moments, the highest optical frequency at Γ, without any longitudinal shift, was typically 1.3% from the measured one (91 crystals) and the entropy at 298 K 1.2% (62), with nine in ten within about 6 and 4%, but one soft polar mode was 30% too low."}, "notes": ["The force constants are from frozen waves at 6 distinct wavevectors, on a superlattice that is at least 13 Å across.", "The LO–TO splitting is from Born charges and ε∞ found by perturbation theory with r²SCAN.", "The optical frequencies at Γ are without the shift of the longitudinal modes.", "The sums over the modes are given whether or not the crystal survives to each temperature, and leave out anharmonicity and thermal expansion.", "An instability between the calculated wavevectors could be missed, as could a weak one to a uniform strain.", "The Debye temperature is that of a Debye spectrum with the same mean frequency, and can lie far from the usual one, which rests on the sound waves.", "The dispersion's lines are in the reciprocal axes of the conventional cell, and run from Γ up to the wave that doubles the primitive cell. A point with * is interpolated, which is least sure for the lowest branches, and can make a real mode imaginary. At ζ = 0 the longitudinal modes have their shift for that direction.", "Wavevectors q are in the reciprocal axes of the conventional cell. After ≡ comes the shortest equivalent one.", "The remaining notes are on the crystal's structure and ground state.", "The gap in r²SCAN is typically 20 to 30% too narrow, by our tests."], "structure": {"cell": {"a": 6.803, "b": 11.792, "c": 6.801, "beta": 109.43}, "sites": [["Ca", "2a", 0, 0, 0], ["Mg", "2d", 0, 0.5, 0.5], ["Mg", "4g", 0, 0.3321, 0], ["Mg", "4h", 0, 0.166, 0.5], ["Se", "4i", 0.259, 0, 0.7401], ["Se", "8j", 0.2409, 0.327, 0.7446]], "relaxed_in": "r²SCAN", "starting_structure": "a calculated one from the Alexandria database"}, "values": {"has_imaginary_modes": false, "highest_frequency_cm-1": 322, "optical_frequencies_at_gamma_cm-1": [94, 98, 101, 110, 118, 120, 123, 126, 126, 132, 135, 150, 151, 152, 162, 163, 167, 167, 169, 171, 173, 179, 180, 196, 198, 207, 218, 230, 231, 234, 244, 251, 318], "highest_longitudinal_frequency_at_gamma_cm-1": 322, "frequencies_at_zone_boundary_cm-1": {"q = (0, 0, 1/2)": [72, 73, 74, 74, 104, 109, 116, 119, 120, 121, 124, 126, 126, 129, 143, 147, 147, 147, 154, 165, 168, 172, 174, 180, 186, 192, 198, 208, 220, 221, 228, 235, 238, 250, 305, 321], "q = (1, 0, 0) ≡ (0, 1, 0)": [74, 77, 81, 82, 87, 87, 98, 109, 111, 121, 123, 128, 129, 131, 133, 136, 155, 156, 162, 168, 172, 172, 173, 174, 176, 190, 196, 196, 207, 222, 231, 234, 252, 282, 298, 318], "q = (1/2, 1/2, 0)": [79, 81, 83, 87, 96, 107, 108, 114, 116, 125, 126, 129, 131, 135, 139, 141, 142, 149, 155, 164, 166, 174, 176, 178, 185, 194, 200, 214, 218, 219, 232, 234, 240, 255, 281, 294], "q = (1/2, 1/2, 1/2)": [80, 83, 87, 87, 93, 96, 97, 102, 103, 105, 108, 126, 130, 132, 140, 148, 153, 158, 163, 164, 173, 173, 175, 179, 181, 183, 185, 202, 212, 222, 234, 238, 248, 269, 273, 319], "q = (1, 0, 1/2) ≡ (0, 1, 1/2)": [88, 89, 93, 93, 95, 101, 102, 106, 107, 112, 124, 129, 133, 135, 141, 143, 150, 152, 163, 165, 166, 175, 175, 176, 186, 195, 200, 212, 213, 217, 239, 241, 246, 252, 256, 276]}, "dispersion_cm-1": {"(ζ, 0, 0)": {"ζ = 0": [0, 0, 0, 94, 98, 103, 110, 118, 120, 123, 126, 126, 132, 135, 150, 151, 159, 162, 163, 167, 167, 171, 173, 179, 180, 196, 197, 198, 218, 223, 230, 234, 244, 248, 309, 319], "ζ = 1/2*": [72, 77, 90, 91, 97, 105, 105, 112, 115, 121, 122, 125, 128, 138, 142, 145, 147, 151, 160, 161, 168, 170, 174, 183, 184, 194, 199, 204, 221, 226, 227, 234, 244, 250, 270, 307], "ζ = 1": [74, 77, 81, 82, 87, 87, 98, 109, 111, 121, 123, 128, 129, 131, 133, 136, 155, 156, 162, 168, 172, 172, 173, 174, 176, 190, 196, 196, 207, 222, 231, 234, 252, 282, 298, 318]}, "(0, ζ, 0)": {"ζ = 0": [0, 0, 0, 94, 98, 101, 110, 118, 120, 123, 126, 126, 132, 135, 151, 152, 155, 162, 163, 167, 169, 171, 173, 179, 180, 196, 198, 201, 207, 230, 231, 234, 244, 251, 307, 318], "ζ = 1/2*": [38, 44, 70, 92, 98, 99, 102, 108, 113, 116, 120, 124, 129, 133, 141, 151, 154, 158, 160, 163, 168, 172, 179, 179, 183, 185, 196, 200, 206, 218, 223, 246, 267, 284, 296, 304], "ζ = 1": [74, 77, 81, 82, 87, 87, 98, 109, 111, 121, 123, 128, 129, 131, 133, 136, 155, 156, 162, 168, 172, 172, 173, 174, 176, 190, 196, 196, 207, 222, 231, 234, 252, 282, 298, 318]}, "(0, 0, ζ)": {"ζ = 0": [0, 0, 0, 94, 98, 103, 110, 118, 120, 124, 126, 126, 132, 135, 150, 151, 152, 162, 167, 167, 167, 171, 173, 178, 180, 196, 198, 199, 218, 229, 230, 234, 244, 244, 304, 322], "ζ = 1/4*": [40, 40, 68, 91, 92, 106, 108, 115, 121, 124, 124, 126, 128, 139, 142, 150, 152, 154, 161, 165, 170, 175, 176, 179, 180, 194, 199, 201, 219, 226, 229, 235, 237, 250, 305, 322], "ζ = 1/2": [72, 73, 74, 74, 104, 109, 116, 119, 120, 121, 124, 126, 126, 129, 143, 147, 147, 147, 154, 165, 168, 172, 174, 180, 186, 192, 198, 208, 220, 221, 228, 235, 238, 250, 305, 321]}}, "density_of_states": {"bin_width_cm-1": 20, "percent_of_modes": [0, 0, 1, 3, 11, 13, 11, 12, 14, 9, 6, 7, 3, 3, 3, 2, 0]}, "mean_frequency_cm-1": 162, "mean_frequency_by_element_cm-1": {"Ca": 192, "Mg": 193, "Se": 132}, "debye_temperature_of_the_mean_frequency_K": 311, "widest_gap_cm-1": 0, "zero_point_energy_meV_per_atom": 30.2, "vibrational_free_energy_meV_per_atom": {"50 K": 30, "100 K": 26, "200 K": 8, "298 K": -22, "600 K": -157, "1000 K": -394}, "vibrational_entropy_J_per_K_mol_atoms": {"50 K": 2.8, "100 K": 10.9, "200 K": 24.4, "298 K": 33.6, "600 K": 50.5, "1000 K": 63.1}, "isochoric_heat_capacity_J_per_K_mol_atoms": {"50 K": 7.0, "100 K": 16.2, "200 K": 22.1, "298 K": 23.6, "600 K": 24.6, "1000 K": 24.8}, "isochoric_specific_heat_at_298_K_J_per_g_K": 0.445, "mean_on_site_force_constant_N_per_m": {"Ca": 96, "Mg": 58, "Se": 90}, "rms_displacement_along_one_axis_at_298_K_Å": {"Ca": 0.094, "Mg": 0.11, "Se": 0.09}, "rms_displacement_along_one_axis_at_0_K_Å": {"Ca": 0.051, "Mg": 0.063, "Se": 0.043}, "rms_displacement_by_axis_at_298_K_Å": {"Ca": {"a": 0.094, "b": 0.093, "c": 0.094}, "Mg": {"a": 0.11, "b": 0.11, "c": 0.11}, "Se": {"a": 0.089, "b": 0.089, "c": 0.09}}}, "ground_state": {"method": "r²SCAN", "program": "dft", "energy_above_hull_meV_per_atom": 26, "magnetic_order": "none"}, "notes_on_the_results": {"notes": ["The zone's boundary is listed only where a wave doubles the cell. The softest mode there has 82% of its kinetic energy on Se, and moves the atoms mostly along b.", "The spectrum has no gap wider than 6 cm⁻¹."]}, "run_times": {"this_property": ["r²SCAN single point, 27 runs (12 atoms, 4×4×4 k-mesh): 14 to 23 s each on 4 vCPUs (AMD EPYC), summing to 9.5 min.", "r²SCAN single point, 72 runs (24 atoms, 32 k-points): 11 to 20 s each on 16 vCPUs (AMD EPYC), summing to 18 min.", "r²SCAN DFPT permittivity and Born charges with their ground state (12 atoms, 36 k-points, further k-points of its own for the field's response): 23 s on 16 vCPUs (AMD EPYC).", "phonopy, phonon spectrum and thermal properties from given force constants (12 atoms): 4 s on 4 vCPUs (AMD EPYC).", "phonopy, phonon density of states from given force constants (12 atoms): 3 s on 4 vCPUs (AMD EPYC).", "phonopy, phonon dispersion from given force constants (12 atoms): 2 s on 4 vCPUs (AMD EPYC).", "Together these used 5.6 vCPU-hours."]}}